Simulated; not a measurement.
{"formula": "TiMnFeAl", "space_group": "F-43m", "property": "band gap", "method": {"name": "HSE06, without phonons or spin–orbit coupling", "program": "dft", "known_error": "In our tests HSE06 closed several narrow gaps, of up to 0.3 eV, and an optical one of 0.75 eV. A zero can also be false where the real crystal has a lower symmetry."}, "notes": ["The remaining notes are on the crystal's structure and ground state.", "r²SCAN puts the magnetic metals Cr, Fe and Co too low in energy beside many of their compounds, so one that has been made can seem unstable, most of all where that element is among its competing phases.", "r²SCAN can give a metal moments that are too large, or that the real one lacks, and can choose the wrong order."], "values": {"band_gap_eV": 0.0}, "structure": {"cell": {"a": 6.037}, "sites": [["Ti", "4a", 0, 0, 0], ["Mn", "4c", 0.25, 0.25, 0.25], ["Fe", "4d", 0.75, 0.75, 0.75], ["Al", "4b", 0.5, 0.5, 0.5]], "relaxed_in": "r²SCAN", "starting_structure": "a calculated one from the Open Quantum Materials Database"}, "ground_state": {"method": "r²SCAN", "program": "dft", "energy_above_hull_meV_per_atom": 5, "band_gap_eV": 0.0, "magnetic_order": "ferrimagnetic"}, "notes_on_the_results": {"notes": ["Neither spin has a gap at the Fermi level in HSE06."]}, "run_times": {"this_property": ["HSE06 single point with band energies (4 atoms, 7×7×7 k-mesh, bands at 7 k-points, spin-polarised): 23 s on 16 vCPUs (AMD EPYC).", "HSE06 single point (4 atoms, 7×7×7 k-mesh, spin-polarised): 11 s on 16 vCPUs (AMD EPYC).", "Together these used 9.1 vCPU-minutes."]}}